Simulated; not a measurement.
{"formula": "LaScSe2", "space_group": "R-3m", "property": "plasma frequency and Fermi velocity", "method": {"name": "r²SCAN", "program": "The DFT code and BoltzTraP2 26.3.1", "known_error": "In our tests on 28 metals, its plasma frequencies missed the measured ones by 13% in the median and were mostly too high, most of all in the magnets Fe and FeSn, at 1.7 and 2.6 times the measured."}, "notes": ["BoltzTraP2 interpolated the bands from 1513 irreducible k-points. The sums over the Fermi surface are at 300 K, without spin–orbit coupling. The plasma frequency is Drude's, unscreened. All electrons are taken to have one mean free path λ, which isn't calculated. Correlations that make electrons heavier are left out."], "structure": {"cell": {"a": 4.023, "c": 20.672}, "sites": [["La", "3a", 0, 0, 0], ["Sc", "3b", 0, 0, 0.5], ["Se", "6c", 0, 0, 0.2383]], "relaxed_in": "r²SCAN", "starting_structure": "a calculated one from the Alexandria database"}, "values": {"plasma_frequency_eV": 4.9, "rms_fermi_velocity_1e5_m_per_s": 6.42, "resistivity_times_mean_free_path_1e-16_ohm_m2": 14.1, "lowest_plasma_frequency_eV": 4.75, "highest_plasma_frequency_eV": 5.18, "resistivity_times_mean_free_path_along_best_axis_1e-16_ohm_m2": 12.8, "resistivity_times_mean_free_path_along_worst_axis_1e-16_ohm_m2": 14.8}, "ground_state": {"method": "r²SCAN", "program": "dft", "energy_above_hull_meV_per_atom": 42, "magnetic_order": "none"}, "notes_on_the_results": {"notes": ["The plasma frequency is 4.75 eV in the ab plane and 5.18 along c, with a root mean square of 4.90. On their own k-mesh, these sums have 0.54 states per eV and atom at the Fermi level.", "The resistivity times λ is 14.8 × 10⁻¹⁶ Ω m² in the ab plane and 12.8 along c, with a harmonic mean of 14.1."]}, "run_times": {"this_property": ["r²SCAN single point with band energies, 5 runs (4 atoms, 500 k-points): from 10 s (bands at 98 k-points) to 15 s (bands at 320 k-points) on 4 vCPUs (AMD EPYC), summing to 65 s.", "r²SCAN single point with band energies, 2 runs (4 atoms, 500 k-points): 7 s (bands at 598 k-points) and 10 s (bands at 1,513 k-points) on 16 vCPUs (AMD EPYC).", "BoltzTraP2, band interpolation and Boltzmann transport, 4 runs (4 atoms, 4 bands): from 8 s (98 irreducible k-points) to 16 s (1,513 irreducible k-points) on 4 vCPUs, summing to 42 s.", "Together these used 12 vCPU-minutes."]}}